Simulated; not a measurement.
{"formula": "NaPF6", "space_group": "Fm-3m", "property": "elastic stiffness", "method": {"name": "r²SCAN, from the stresses under strains of about 1% with the atoms relaxed, at 0 K", "program": "dft", "known_error": "In our tests of r²SCAN on semiconductors and insulators without moments, the bulk modulus was typically 6% from the measured one (167 crystals), and the shear modulus 4%, mostly too high (57)."}, "notes": ["The constants are the independent ones, in Voigt's notation.", "The first three moduli are a polycrystal's, as Hill's means of Reuss's and Voigt's bounds, and they give the sound speeds and the Debye temperature. The hydrostatic bulk modulus is a single crystal's, in the limit of zero pressure. The minimum conductivity is Cahill's estimate of what vibrations alone would carry in the same solid fully disordered, at high temperature, and isn't the crystal's.", "An elastically stable crystal can still have unstable vibrations.", "The remaining notes are on the crystal's structure and ground state.", "A real form can lie above another if it is made at high pressure or temperature. DFT can also misrank two forms, as r²SCAN puts rutile above anatase, and hcp Co above bcc.", "The gap of a halide in r²SCAN is typically 25 to 35% too narrow, by our tests."], "caution": "Some of these results are doubtful; see the notes after them.", "structure": {"cell": {"a": 7.759}, "sites": [["Na", "4a", 0, 0, 0], ["P", "4b", 0.5, 0.5, 0.5], ["F", "24e", 0.292, 0, 0]], "relaxed_in": "r²SCAN", "starting_structure": "a measured one from the Crystallography Open Database"}, "values": {"bulk_modulus_GPa": 26.9, "shear_modulus_GPa": 11.2, "young_modulus_GPa": 29.5, "poisson_ratio": 0.32, "elastically_stable": true, "elastic_constants_GPa": {"C11": 69.2, "C12": 5.8, "C44": 4.6}, "density_g_per_cm3": 2.39, "hydrostatic_bulk_modulus_GPa": 26.9, "bulk_modulus_bounds_GPa": [26.9, 26.9], "shear_modulus_bounds_GPa": [6.9, 15.4], "universal_anisotropy_index": 6.1, "bulk_over_shear_modulus": 2.41, "young_moduli_along_x_y_z_GPa": [68.3, 68.3, 68.3], "linear_compressibilities_along_x_y_z_per_TPa": [12.4, 12.4, 12.4], "longitudinal_sound_speed_km_per_s": 4.19, "transverse_sound_speed_km_per_s": 2.16, "mean_sound_speed_km_per_s": 2.42, "debye_temperature_K": 295, "minimum_lattice_thermal_conductivity_W_per_m_K": 0.79}, "measured": ["Measured: density 2.505 g/cm³ (cubic).", "Measured: density 2.369 g/cm³ (298 K)."], "ground_state": {"method": "r²SCAN", "program": "dft", "energy_above_hull_meV_per_atom": 8, "magnetic_order": "none"}, "notes_on_the_results": {"notes": ["The crystal is so anisotropic that its polycrystal's shear modulus, and what follows from that, is only a rough guide.", "The remaining notes are on the crystal's structure and ground state.", "Its volume ends 6% larger than in the measured structure from which it began, which is beyond the usual error.", "The crystal lies 8 meV per atom above another structure of this formula, one built by analogy with a form of NaAsF₆, in space group R-3."]}, "run_times": {"this_property": ["r²SCAN relaxation in a fixed cell for the elastic constants, 2 runs (8 atoms, 6×6×6 k-mesh, 4 steps): 14 to 15 s each on 4 vCPUs (AMD EPYC)."]}}